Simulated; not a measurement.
{"formula": "HfNiIrPt", "space_group": "Pmmm", "property": "Bader charges", "method": {"name": "r²SCAN, with Bader's analysis of the density", "program": "our DFT code", "known_error": "In our tests on over 100 crystals, our DFT code's and VASP's mean charges of an element differed by 0.01 e in the median, and by about 0.3 e at most, in perchlorates, where our DFT code's match a calculation with all the electrons."}, "notes": ["A Bader charge is not an oxidation state: in a salt it's usually smaller, and in an alloy it also counts how the atoms share the space.", "Our own script averages the atoms' charges, and gives any maximum of the density on a bond between two like atoms of a non-metal or metalloid to those atoms.", "Electrons between the atoms, as in an electride, count as an atom's unless the density has a maximum there.", "The values leave out spin–orbit coupling.", "The remaining notes are on the crystal's structure and ground state.", "r²SCAN can give a metal moments that are too large, or that the real one lacks, and can choose the wrong order."], "values": {"mean_charges_e": {"Hf": 1.87, "Ni": 0.0, "Ir": -0.9, "Pt": -0.96}, "mean_basin_volumes_Å3": {"Hf": 11.3, "Ni": 11.5, "Ir": 18.2, "Pt": 18.2}}, "structure": {"cell": {"a": 3.811, "b": 3.881, "c": 4.004}, "sites": [["Hf", "1a", 0, 0, 0], ["Ni", "1g", 0, 0.5, 0.5], ["Ir", "1f", 0.5, 0.5, 0], ["Pt", "1d", 0.5, 0, 0.5]], "relaxed_in": "r²SCAN", "starting_structure": "a calculated one from the Alexandria database"}, "ground_state": {"method": "r²SCAN", "program": "our DFT code", "energy_above_hull_meV_per_atom": 5, "magnetic_order": "ferromagnetic"}, "run_times": {"this_property": ["Our DFT code, r²SCAN single point with Bader charges (4 atoms, 3,456 k-points, spin-polarised): 56 s on 16 vCPUs (AMD EPYC)."]}}